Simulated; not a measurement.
{"formula": "FeSnSbO6", "space_group": "P4_2nm", "property": "electronic permittivity and Born charges", "method": {"name": "HSE06 perturbation theory, with the ions held, on the structure from r²SCAN+U (U = 2.5 eV on Fe), in its magnetic order and averaged over that order's domains", "program": "dft", "known_error": "In our tests of HSE06 on 15 magnetic insulators, beside four in which it gave no value or didn't finish, the electronic permittivity was typically 6% from the measured one, and no crystal's mean error was much over 10%, except in two compounds of Eu, whose values were 20 and 51% too high."}, "notes": ["The indices and the reflectance, at normal incidence, hold well below the gap and above the vibrations, and the polarisability is by Clausius and Mossotti's relation. A single permittivity is a mean over directions, and the single index and the reflectance follow from the mean electronic permittivity. The principal indices are listed lowest first, and the birefringence is their spread.", "Tensors have x along a and y in the plane of a and b, and a Born tensor is that of the atom at its site's listed position, with a row for each direction of the field. An element's sites are numbered in the structure's order.", "The structure's stability wasn't tested in HSE06.", "The values leave out spin–orbit coupling.", "The remaining notes are on the crystal's structure and ground state.", "In our tests on oxides, the gap in r²SCAN with a U missed measured ones by 0.5 eV on average, and was about as often too wide as too narrow.", "r²SCAN+U can choose the wrong magnetic order, or give one to a crystal that really has none."], "values": {"electronic_permittivity": 4.35, "refractive_index": 2.09, "principal_refractive_indices": [2.047, 2.047, 2.163], "birefringence": 0.117, "reflectance_below_the_gap": 0.124, "electronic_polarisability_Å3_per_formula_unit": 13.0, "electronic_permittivity_tensor": [[4.19, 0, 0], [0, 4.19, 0], [0, 0, 4.68]], "born_charges_e": [{"site": "Fe", "mean": 3.98, "tensor": [[3.78, -0.51, 0], [-0.51, 3.78, 0], [0, 0, 4.38]]}, {"site": "Sn", "mean": 4.43, "tensor": [[4.3, -0.47, 0], [-0.47, 4.3, 0], [0, 0, 4.68]]}, {"site": "Sb", "mean": 5.09, "tensor": [[4.97, -0.61, 0], [-0.61, 4.97, 0], [0, 0, 5.31]]}, {"site": "O1", "mean": -2.24, "tensor": [[-2.1, -0.73, 0], [-0.73, -2.1, 0], [0.07, 0.07, -2.54]]}, {"site": "O2", "mean": -2.27, "tensor": [[-2.23, -0.88, -0.09], [-0.88, -2.23, -0.09], [-0.14, -0.14, -2.34]]}, {"site": "O3", "mean": -2.23, "tensor": [[-2.19, -0.86, 0.1], [-0.86, -2.19, 0.1], [0.06, 0.06, -2.31]]}]}, "structure": {"cell": {"a": 4.686, "c": 9.366}, "sites": [["Fe", "2a", 0, 0, 0], ["Sn", "2a", 0, 0, 0.3321], ["Sb", "2a", 0, 0, 0.666], ["O", "4c", 0.19, 0.19, 0.8298], ["O", "4c", 0.1994, 0.1994, 0.1641], ["O", "4c", 0.195, 0.195, 0.5045]], "relaxed_in": "r²SCAN+U (U = 2.5 eV on Fe)", "starting_structure": "a guess, made by putting other elements into another crystal's structure, and relaxing or resizing it with learned potentials"}, "ground_state": {"method": "r²SCAN+U", "program": "dft", "energy_above_hull_meV_per_atom": 0, "magnetic_order": "antiferromagnetic"}, "run_times": {"this_property": ["HSE06 single point (36 atoms, 12 k-points, spin-polarised): 57 s on 16 vCPUs (AMD EPYC).", "HSE06 DFPT permittivity and Born charges with their ground state (36 atoms, 12 k-points, further k-points of its own for the field's response, spin-polarised): 12 min on 32 vCPUs (AMD EPYC).", "Together these used 6.7 vCPU-hours."]}}